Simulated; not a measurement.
{"formula": "Li4SeO5", "space_group": "C2/c", "property": "Seebeck coefficient against doping and temperature", "of": {"carriers": "electrons"}, "method": {"name": "Boltzmann equation at a constant relaxation time, on r²SCAN's bands with spin–orbit coupling", "program": "The DFT code and BoltzTraP2 26.3.1", "known_error": "In our only tests with gaps over 1 eV in r²SCAN, on three oxides and TiCoSb, whose gaps reach 2.2 eV, it fell short of all 14 measured coefficients, typically by a third."}, "notes": ["BoltzTraP2 interpolated the bands from 210 k-points that symmetry leaves distinct, and misses further points near the edges by about 3 meV.", "Each mass is that of one parabolic band with as many electrons and the same conductivity or Seebeck coefficient.", "The values without an axis are for grains of all orientations side by side. In so low a symmetry the axes are the conductivity's principal ones, which are found anew at each doping and temperature.", "While one sign of carrier conducts, the coefficient depends on how the relaxation time changes with energy, and not on its length. The second set of values has scattering in proportion to the density of states, which in doped crystals missed measurements by more, nearly always falling short, and sometimes had the wrong sign.", "The highest power factor is sought among the dopings of 10¹⁷ to 10²¹ per cm³ that give the coefficient the carriers' own sign, and leave the Fermi level within 0.5 eV of the gap.", "Doping only moves the Fermi level in the static crystal's bands, which is crude at 10²¹ per cm³. Phonon drag and polarons are left out, and whether the crystal can be so doped or so heated isn't calculated.", "The remaining notes are on the crystal's structure and ground state.", "The gap in r²SCAN is typically 20 to 30% too narrow, by our tests."], "caution": "The crystal's structure or ground state is in some doubt; see the notes after the results.", "values": {"net_doping_per_cm3": [1e+18, 1e+19, 1e+20, 1e+21], "seebeck_coefficient_microvolt_per_K": {"300 K": [-458, -264, -100, -26], "600 K": [-550, -354, -170, -49], "900 K": [-606, -408, -218, -71]}, "seebeck_coefficient_with_scattering_by_density_of_states_microvolt_per_K": {"300 K": [-405, -215, -65, -5], "600 K": [-496, -300, -121, -11], "900 K": [-547, -350, -162, -20]}, "seebeck_coefficient_by_axis_microvolt_per_K": {"best conducting": {"300 K": [-459, -265, -101, -27], "600 K": [-553, -356, -172, -53], "900 K": [-609, -412, -222, -77]}, "second": {"300 K": [-458, -264, -100, -25], "600 K": [-550, -353, -169, -44], "900 K": [-604, -406, -216, -64]}, "third": {"300 K": [-457, -263, -99, -24], "600 K": [-548, -352, -168, -48], "900 K": [-603, -405, -215, -70]}}, "conductivity_over_relaxation_time_1e18_per_ohm_m_s": {"300 K": [0.036, 0.36, 3.4, 25], "600 K": [0.034, 0.33, 3.2, 24], "900 K": [0.031, 0.31, 3.0, 23]}, "conductivity_over_relaxation_time_by_axis_1e18_per_ohm_m_s": {"best conducting": {"300 K": [0.044, 0.44, 4.2, 32], "600 K": [0.041, 0.41, 4.0, 31], "900 K": [0.039, 0.39, 3.8, 30]}, "second": {"300 K": [0.032, 0.32, 3.0, 22], "600 K": [0.03, 0.3, 2.8, 21], "900 K": [0.027, 0.27, 2.6, 19]}, "third": {"300 K": [0.032, 0.32, 3.0, 20], "600 K": [0.029, 0.29, 2.8, 20], "900 K": [0.027, 0.27, 2.6, 19]}}, "fermi_level_above_the_conduction_band_bottom_eV": {"300 K": [-0.07, -0.01, 0.09, 0.39], "600 K": [-0.2, -0.08, 0.07, 0.38], "900 K": [-0.36, -0.17, 0.03, 0.36]}, "conductivity_mass_in_electron_masses": {"300 K": [0.78, 0.79, 0.83, 1.1], "600 K": [0.84, 0.84, 0.88, 1.2], "900 K": [0.91, 0.91, 0.94, 1.2]}, "seebeck_mass_in_electron_masses": {"300 K": [0.76, 0.76, 0.78, 0.85], "600 K": [0.78, 0.78, 0.79, 0.83], "900 K": [0.8, 0.8, 0.81, 0.82]}, "highest_power_factor_over_relaxation_time_1e10_W_per_m_K2_s": {"300 K": 3.5, "600 K": 9.5, "900 K": 16}, "doping_at_that_power_factor_per_cm3": {"300 K": 5e+19, "600 K": 2e+20, "900 K": 3e+20}, "seebeck_coefficient_at_that_power_factor_microvolt_per_K": {"300 K": -137, "600 K": -138, "900 K": -148}, "gap_of_these_bands_eV": 3.47}, "structure": {"cell": {"a": 8.692, "b": 5.725, "c": 7.797, "beta": 98.22}, "sites": [["Li", "8f", 0.1063, 0.1717, 0.4432], ["Li", "8f", 0.1984, 0.3354, 0.1464], ["Se", "4e", 0, 0.6714, 0.25], ["O", "4e", 0, 0.3711, 0.25], ["O", "8f", 0.0889, 0.1785, 0.9265], ["O", "8f", 0.178, 0.3288, 0.6596]], "relaxed_in": "r²SCAN", "starting_structure": "a calculated one from the Materials Project"}, "ground_state": {"method": "r²SCAN", "program": "dft", "energy_above_hull_meV_per_atom": 0, "magnetic_order": "none"}, "notes_on_the_results": {"notes": ["The bands have a gap of 3.47 eV, against a gap of 3.47 eV without spin–orbit coupling.", "Within 0.3 eV of their bottom, the conduction bands have minima at Γ (one valley).", "The remaining notes are on the crystal's structure and ground state.", "Learned potentials relaxed some other structures of this formula and put them higher, and DFT didn't calculate them, so one may still be lower."]}, "run_times": {"this_property": ["r²SCAN+SOC single point with band energies, 3 runs (20 atoms, 48 k-points): from 11 s (bands at 14 k-points) to 38 s (bands at 172 k-points) on 16 vCPUs (AMD EPYC), summing to 66 s.", "BoltzTraP2, band interpolation and Boltzmann transport (20 atoms, 11 bands, 210 irreducible k-points): 9 s on 4 vCPUs (AMD EPYC).", "BoltzTraP2, band interpolation and search for valleys (20 atoms, 11 bands, 210 irreducible k-points): 4 s on 4 vCPUs (AMD EPYC).", "Together these used 18 vCPU-minutes."]}}